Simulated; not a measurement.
{"formula": "LiPb2NpTe4", "space_group": "P2/m", "property": "magnetic ground state among collinear orders", "method": {"name": "r²SCAN+rVV10", "program": "dft", "known_error": "On compounds of Ce, Yb and the actinides in our tests, it told rightly whether a magnet has a net moment or is an antiferromagnet in 29 of 41, and gave moments to 30 of 43 that have no magnetic order."}, "notes": ["The moments are spins alone, and a site's is that within a sphere whose radius is about 0.4 of its atom's shortest bond.", "A label such as Te1 counts that element's sites, in the structure's order.", "The values with spin–orbit coupling rest on a further run, with no atom moved and the spins started along c. All the others leave it out. A small change in an actinide's spin doesn't show that the coupling matters little.", "A partly filled 5f shell has several states in r²SCAN, and a calculation can end in one that is up to 0.1 eV per atom above the lowest, with another gap and another ranking of the magnetic orders.", "The moments on neptunium are the spins alone, without the orbital moment, which opposes the spin and is usually as large or larger. The real moments on neptunium, and their order, may be quite different, or they may vanish.", "The ground state's two gaps alone don't show whether spin–orbit coupling has inverted the bands.", "With moments on an open 5f shell, the gap in r²SCAN+rVV10 was typically one to two thirds of HSE06's in our tests, both without spin–orbit coupling, which may narrow them.", "With spin–orbit coupling a gap in r²SCAN+rVV10 is usually too narrow, unless the bands are inverted, so it needn't be nearer the real one than the gap without."], "caution": "Some of these results are doubtful; see the notes after them.", "structure": {"cell": {"a": 7.736, "b": 4.51, "c": 7.843, "beta": 109.03}, "sites": [["Li", "1a", 0, 0, 0], ["Pb", "1f", 0, 0.5, 0.5], ["Pb", "1g", 0.5, 0, 0.5], ["Np", "1e", 0.5, 0.5, 0], ["Te", "2m", 0.2492, 0, 0.7634], ["Te", "2n", 0.2422, 0.5, 0.2347]], "relaxed_in": "r²SCAN+rVV10", "starting_structure": "a calculated one from the Alexandria database"}, "values": {"magnetic_order": "ferromagnetic", "kind_of_order_is_decided_in_this_method": false, "net_moment_μB_per_formula_unit": 4.0, "magnetisation_T": 0.18, "site_moments_μB": {"Np": 3.83, "Te1": -0.03}, "with_spin_orbit": {"sizes_of_spin_moments_μB": {"Np": 3.68}, "net_spin_moment_μB_per_formula_unit": 3.87}, "without_it_on_the_same_k_points": {"sizes_of_spin_moments_μB": {"Np": 3.84}, "net_spin_moment_μB_per_formula_unit": 4.0}, "list_of_orders": [{"order": "spins opposed in none of the Np–Np pairs at 4.51 Å, none at 7.74 Å and all at 7.84 Å", "energy_meV_per_magnetic_atom": -201}, {"order": "spins opposed in all of the Np–Np pairs at 4.51 Å, all at 7.74 Å and none at 7.84 Å", "energy_meV_per_magnetic_atom": -17.5}, {"order": "spins opposed in none of the Np–Np pairs at 4.51 Å, all at 7.74 Å and all at 7.84 Å", "energy_meV_per_magnetic_atom": -0.4}, {"order": "parallel spins", "energy_meV_per_magnetic_atom": 0}]}, "ground_state": {"method": "r²SCAN+rVV10", "program": "dft", "energy_above_hull_meV_per_atom": 33}, "notes_on_the_results": {"notes": ["By their coarse meshes of k-points, the list's energies can be several meV off.", "The magnetic order is undecided, since the states that were compared may fill their orbitals differently. The values are for the one that ends lowest.", "This is the lowest state found from eight collinear starts. The list's distances and energies, per Np, are from rougher runs with fewer k-points, on the structure relaxed from parallel spins. With the two compared states relaxed and with the full k-points, the best other state lies 2.8 meV per Np higher. The list leaves out further states, from +2.5 up.", "The rougher runs and the final ones disagree by far more than their k-points explain, so they probably reached different fillings of the orbitals. So the differences from parallel spins in the list aren't couplings of the spins, and the order is in doubt."]}}